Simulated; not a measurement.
{"formula": "TlCrGe2Cl8", "space_group": "P-3", "property": "band gap", "method": {"name": "HSE06, without phonons or spin–orbit coupling, but for the values that name the coupling", "program": "dft", "known_error": "In our tests on 44 magnetic insulators of 3d metals, HSE06 missed the measured gap, mostly an edge of absorption, by 0.7 eV on average, and was usually too wide."}, "notes": ["The least direct gap is taken within one spin.", "HSE06's band edges were sought on its k-mesh, at points where the ground state's bands lie at or near their edges, and where its own levels pointed to a narrower gap. So a place that symmetry doesn't fix is usually taken from those bands, and is only rough.", "Excitations within a partly filled d shell can absorb light far below this gap.", "That is with the moments along c, and is only an estimate, since a magnet's band edges may be other states in the two methods.", "Coordinates of k are in the reciprocal axes of the conventional cell.", "The remaining notes are on the crystal's structure and ground state.", "r²SCAN+U+rVV10 can choose the wrong magnetic order, or give one to a crystal that really has none."], "caution": "The crystal's structure or ground state is in some doubt; see the notes after the results.", "structure": {"cell": {"a": 6.517, "c": 8.126}, "sites": [["Tl", "1a", 0, 0, 0], ["Cr", "1b", 0, 0, 0.5], ["Ge", "2d", "1/3", "2/3", 0.3334], ["Cl", "2d", "1/3", "2/3", 0.0571], ["Cl", "6g", 0.0743, 0.3222, 0.6697]], "relaxed_in": "r²SCAN+U+rVV10 (U = 1 eV on Cr)", "starting_structure": "a calculated one from the Alexandria database"}, "values": {"band_gap_eV": 3.07, "gap_type": "indirect", "valence_top_at": "Γ", "conduction_bottom_at": "M", "least_direct_gap_eV": 3.27, "least_direct_gap_at": "near k = (0.27, −0.23, 0.12)", "band_gap_with_spin_orbit_eV": 3.07, "sizes_of_the_largest_moments_within_atomic_spheres_μB": {"Cr": 2.74}}, "ground_state": {"method": "r²SCAN+U+rVV10", "program": "dft", "energy_above_hull_meV_per_atom": 40, "band_gap_eV": 2.15, "band_gap_with_spin_orbit_eV": 2.15, "magnetic_order": "ferromagnetic", "kind_of_order_is_decided_in_this_method": false}, "notes_on_the_results": {"notes": ["Both edges belong to the majority spin.", "Spin–orbit coupling doesn't change the gap in r²SCAN+U+rVV10 on this structure, and so is taken not to change HSE06's.", "The remaining notes are on the crystal's structure and ground state.", "The crystal's relaxation began in space group P-1 with 12 atoms in the primitive cell, and ended within 0.03 Å of the higher symmetry of space group P-3.", "The magnetic order is undecided, since the lowest states are too close to rank with confidence.", "The gap depends on the order: in r²SCAN+U+rVV10 and on the same k-points, another state, with opposed spins and no net moment, has a gap that is 0.14 eV wider."]}, "run_times": {"this_property": ["HSE06 single point with band energies (12 atoms, 32 k-points, bands at 4 k-points, spin-polarised): 76 s on 16 vCPUs (Intel Xeon)."]}}